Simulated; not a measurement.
{"material": "amorphous Si₇₄H₂₆ at 2.096 g/cm³", "nominal_atomic_percent": {"H": 26.0, "Si": 74.0}, "how_its_cells_were_made": "Learned potentials (NEPs) cooled 6 melts of about 123 atoms (starting temperature 2000 to 2300 K) at 4.7 to 81 K/ps, at the stated density. Of several coolings of each, the amorphous one of lowest energy was annealed by the learned potential PET-MAD. The amorphous ones were 6 from NEP89. VASP, in r²SCAN+rVV10 without spin, then relaxed each glass's atoms at 0 K. Springs hindered gas molecules from forming while it was hot. The density is an input. So fast a quench leaves far more dangling bonds than a real film has, and the composition may really crystallise or unmix.", "cell": "Number 4 of 6. One cell's values scatter about the glass's.", "atoms_in_the_cell": {"H": 32, "Si": 91}, "structure": {"method": "A learned potential's quench, last relaxed in r²SCAN+rVV10 by our DFT code.", "cubic_cell_side_angstrom": 12.704, "positions_angstrom": {"H": [[0.59, 6.68, 9.27], [9.58, 6.39, 2.57], [7.18, 4.05, 6.94], [2.14, 1.42, 4.19], [2.99, 6.18, 3.57], [3.87, 3.43, 5.08], [2.44, 10.93, 5.44], [1.84, 9.2, 4.1], [3.82, 5.63, 5.76], [2.21, 2.19, 11.11], [2.47, 3.38, 2.83], [0.93, 7.97, 0.4], [1.08, 4.11, 10.58], [0.05, 7.01, 11.5], [6.26, 2.25, 7.57], [4.56, 6.29, 8.3], [5.99, 5.76, 6.72], [2.0, 9.66, 7.63], [1.58, 0.46, 5.89], [4.24, 1.94, 8.19], [11.83, 6.68, 7.69], [3.22, 9.25, 1.97], [12.2, 10.01, 12.17], [1.47, 6.38, 7.16], [1.14, 4.41, 4.95], [3.0, 7.83, 5.32], [2.41, 1.04, 8.58], [9.37, 1.27, 6.41], [11.74, 8.13, 0.46], [3.87, 8.69, 7.19], [0.85, 2.58, 6.58], [4.01, 3.86, 11.77]], "Si": [[3.17, 7.63, 10.85], [5.95, 9.68, 3.64], [0.75, 0.02, 12.69], [10.26, 8.08, 0.54], [11.93, 10.09, 2.67], [7.88, 12.25, 1.28], [9.81, 8.95, 2.68], [9.68, 6.21, 11.98], [5.01, 4.38, 2.06], [6.61, 6.02, 2.5], [3.66, 9.95, 10.95], [9.04, 6.15, 5.92], [6.9, 7.55, 9.98], [5.02, 0.82, 3.45], [6.24, 12.34, 12.21], [3.76, 6.7, 4.74], [7.67, 5.43, 0.15], [9.15, 2.71, 11.21], [3.36, 1.25, 11.05], [8.78, 9.84, 7.92], [11.76, 0.12, 7.68], [5.98, 2.56, 1.03], [12.58, 4.7, 4.21], [8.0, 10.48, 2.81], [6.88, 6.86, 6.3], [12.39, 1.09, 10.94], [2.51, 12.25, 8.45], [7.18, 1.37, 2.63], [10.77, 4.18, 11.92], [8.22, 0.27, 6.3], [0.79, 8.46, 3.33], [5.3, 10.27, 12.52], [9.97, 10.05, 5.9], [8.98, 4.17, 4.63], [10.12, 7.94, 4.8], [6.99, 8.81, 11.95], [11.24, 3.78, 8.5], [4.74, 3.11, 3.91], [9.01, 11.76, 4.52], [6.05, 7.09, 0.54], [6.18, 12.59, 9.78], [10.91, 1.54, 1.56], [3.55, 12.39, 2.08], [9.21, 9.72, 11.93], [12.25, 7.0, 4.7], [4.46, 11.11, 9.1], [2.67, 12.21, 6.17], [0.26, 7.19, 6.86], [5.93, 4.05, 9.93], [9.85, 11.84, 0.15], [12.48, 11.89, 4.07], [10.07, 9.2, 9.78], [0.54, 9.42, 7.43], [4.96, 1.92, 9.49], [0.38, 11.95, 9.52], [1.78, 3.51, 1.5], [4.88, 0.0, 5.59], [7.71, 4.1, 8.33], [2.27, 11.85, 11.18], [9.3, 2.54, 8.89], [4.98, 9.67, 7.36], [7.07, 3.42, 11.9], [9.8, 0.28, 8.95], [12.44, 3.45, 10.47], [1.49, 7.17, 1.52], [8.97, 5.04, 2.41], [6.4, 1.58, 6.26], [10.89, 3.89, 1.45], [3.48, 4.52, 0.3], [12.07, 11.02, 6.2], [12.0, 11.03, 0.55], [12.09, 2.38, 6.86], [0.83, 7.63, 10.39], [6.88, 8.53, 7.9], [3.57, 6.82, 0.3], [1.64, 0.39, 3.25], [0.21, 5.13, 1.94], [5.94, 7.44, 4.26], [7.03, 2.9, 4.47], [12.41, 9.62, 9.6], [9.23, 7.01, 9.87], [6.11, 10.77, 5.68], [0.57, 1.56, 1.61], [7.91, 11.92, 8.32], [4.93, 6.26, 9.74], [10.14, 0.64, 11.2], [11.0, 2.88, 4.82], [4.46, 0.96, 0.32], [9.61, 5.5, 8.13], [4.38, 10.19, 1.96], [10.71, 0.72, 3.76]]}}, "density": {"method": "It's an input.", "g_per_cm3": 2.1}, "pressure": {"method": "The static pressure at that density, in r²SCAN+rVV10 by our DFT code.", "known_error": "It was within 1.5 GPa of VASP's in 19 films. It depends on the quench, and isn't a prediction of a deposited film's stress.", "gpa": 2.5}, "thermal_conductivity": {"method": "Calculated by the harmonic theory of Allen and Feldman, in r²SCAN+rVV10 without spin, by our plane-wave PAW DFT code. That relaxed the cell's atoms again at its volume, to 0.003 eV/Å, and found its force constants by perturbation theory, at 500 eV and the k-point (¼, ¼, ¼). They were interpolated to 4×4×4 wavevectors. The long-ranged forces of the Born charges are left out in this cell, where the filled and empty levels at that k-point, which may be a defect's, lie within 0.5 eV, and the levels there are smeared by 0.05 eV. A mode's diffusivity sums its couplings to the others by the heat flux, and we gave that sum's delta function a Gaussian's standard deviation of 1.1 meV, which is four spacings of the lower half of the modes. The modes have Bose–Einstein statistics, and the structure is frozen at every temperature. Anharmonicity, the long free paths of sound waves, any electrons' heat and a film's interfaces are left out.", "known_error": "It failed its check, and can read far too low. For 17 films of silicon nitride, silicon and carbon at room temperature, it gave a median 0.7 of the measured value, and 0.4 to 1.0 for eight in ten. It told them apart no better than one constant does. Hydrogenated silicon came out at a third of the measured value, and a bulk diamond-like carbon at under a tenth. Three carbon films read 0.8 to 1.5 at room temperature, and 0.4 to 0.9 at 100 K.", "at_300_k_w_per_m_k": 0.537, "along_x_y_and_z_at_300_k_w_per_m_k": [0.468, 0.568, 0.573], "by_temperature_w_per_m_k": {"100 K": 0.337, "150 K": 0.428, "200 K": 0.482, "250 K": 0.515, "300 K": 0.537, "400 K": 0.561, "500 K": 0.574, "600 K": 0.581}}, "run_times": ["r²SCAN+rVV10 relaxation, perturbation theory and Allen–Feldman sums in our DFT code (123 atoms): 2,006 s on 16 vCPUs (AMD EPYC)."]}